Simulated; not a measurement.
{"title": "Re dissolved in ε-TaN", "series": ["Guests in ε-TaN, between the sites", "Guests in ε-TaN, on the Ta site", "Re in conducting nitrides, between the sites", "Re in conducting nitrides, on a metal's site"], "method": "Plane-wave PAW DFT in our DFT code, in a neutral periodic cell of the ideal crystal, of fixed size, at 0 K, with no zero-point energy or spin–orbit coupling. The learned potential PET-OMat-S 1.0 proposed starting structures, and gives none of the values. r²SCAN relaxed them with quicker settings: a 2×2×2 k-mesh, a smearing of 0.2 eV, coarser grids, larger cores for a host's late metals, and plane waves that fade out around 390 eV. r²SCAN's energies are single points at those structures, on a 5×4×4 mesh (interpolated from a coarser one) with that cutoff at 510 eV and a search for lower electronic and magnetic states, and are extrapolated from a smearing of 0.1 eV to none. PBEsol, RPBE and optB86b-vdW gave single points on the coarse mesh, with spin only where r²SCAN has moments and with those structures stretched to each one's own lattice, and take r²SCAN's correction for the mesh. Tantalum has 13 valence electrons.", "definitions": "A solution energy is that of putting one guest atom in the crystal, and is positive where that costs energy. The guest comes from hexagonal close-packed Re. A removed host atom goes to a reservoir at either of two limits. Each is where the host meets that pure element (body-centred cubic Ta; N₂ gas) or, if that comes first, where the other element's vacancies cost nothing. Each method has its own limits, which are named as in r²SCAN. These are outer bounds, which ignore antisites, the host's other compounds and any that the guest would form. A relaxation volume is by how much the defect would swell the crystal at a fixed shape (which the bulk modulus also assumes), from the cell's pressure. The strain energy is roughly what that swelling would take off the solution energy, and hasn't been taken off. A route's highest saddle includes the making of any vacancy, and so is its activation energy in equilibrium, along its easiest direction. Routes and sites that aren't listed aren't compared, and may be lower.", "known_errors": "These solution energies haven't been checked against measurements. Interstitials' barriers in compounds haven't been checked against measurements. In compounds, activation energies were on average 51% off the measured ones, and 9 of 10 were too high. That misses our mark for the values. In tests, a final mesh 1.6 times as dense moved 9 solution energies by 0.03 eV on average (0.9% of their size, and 0.06 eV at most). Cells of twice the size moved 15 solution energies by 0.05 eV on average (1.4% of their size, and 0.19 eV at most). VASP in our DFT code's place moved 9 solution energies by 0.01 eV on average (0.3% of their size, and 0.03 eV at most).", "doubts": ["Some of these results are doubtful; see the notes after them."], "host": {"name": "ε-TaN", "structure": "the hexagonal ε phase", "space_group": "P-62m (189)", "r²SCAN lattice constants, Å": [5.201, 5.201, 2.909], "r²SCAN bulk modulus, GPa": 324, "supercell": "270 sites, at least 14.55 Å from their images", "formation energy, eV per atom": {"r²SCAN": -1.35, "PBEsol": -1.34, "RPBE": -0.98, "optB86b-vdW": -1.34}, "r²SCAN mean Bader charges, e": {"Ta": 1.72, "N": -1.72}, "r²SCAN chemical potentials, in eV from the pure elements'": {"Ta-rich": {"Ta": 0.0, "N": -2.7}, "N-rich": {"Ta": -2.7, "N": 0.0}}}, "sites": {"on the Ta site": {"solution energy, eV": {"against pure Ta": {"r²SCAN": 3.33, "PBEsol": 3.19, "RPBE": 3.09, "optB86b-vdW": 3.16}, "Ta-rich": {"r²SCAN": 3.33, "PBEsol": 3.19, "RPBE": 3.09, "optB86b-vdW": 3.16}, "N-rich": {"r²SCAN": 0.63, "PBEsol": 0.5, "RPBE": 1.13, "optB86b-vdW": 0.48}}, "agreement": "r²SCAN, PBEsol, RPBE and optB86b-vdW put its value against pure Ta from 3.09 to 3.33 eV, a spread of 7% of r²SCAN's value.", "in r²SCAN": {"guest's nearest atoms' distances, Å": {"N": [2.0, 2.0, 2.0]}, "guest's Bader charge, e": 0.44, "guest's Bader volume, Å³": 17.7, "guest's moment, μB": 0.0, "relaxation volume, Å³": -1.3, "those distances in the perfect crystal, Å": {"N": [2.04, 2.04, 2.04]}, "guest's distance from the site, Å": 0.0, "largest move of a host atom, Å": 0.04, "strain energy of the fixed cell, eV": 0.0, "atoms around the guest (x y z from it, Å)": "N 2.00 0.00 0.00; N -1.00 -1.73 0.00; N -1.00 1.73 0.00; Ta 0.00 0.00 2.91; Ta 0.00 0.00 -2.91; N 1.58 2.74 0.00; N -3.16 0.00 0.00; N 1.58 -2.74 0.00; Ta -2.60 1.50 1.45; Ta -2.60 1.50 -1.45; Ta -2.60 -1.50 1.45; Ta -2.60 -1.50 -1.45; Ta 2.60 1.50 1.45; Ta 2.60 1.50 -1.45; Ta 0.00 3.01 1.45; Ta 0.00 3.01 -1.45; Ta 2.60 -1.50 -1.45; Ta 2.60 -1.51 1.45; Ta 0.00 -3.01 1.45; Ta 0.00 -3.01 -1.45", "each Wyckoff site's energy over the lowest, with the quicker settings, eV": [["1a", 0.0], ["2d", 1.62]]}}, "added, as an interstitial": {"solution energy, eV": {"r²SCAN": 9.41, "PBEsol": 9.29, "RPBE": 8.85, "optB86b-vdW": 9.06}, "agreement": "r²SCAN, PBEsol, RPBE and optB86b-vdW put it from 8.85 to 9.41 eV, a spread of 6% of r²SCAN's value.", "in r²SCAN": {"form": "The guest lies off the sites, 0.84 Å from the nearest. Empty or shared sites: N (0.8 Å from the guest), Ta (1.6 Å from the guest). An atom of N (2.1 Å from the guest) lies off the sites, 2.02 Å from an atom of Ta. An atom of Ta (2.3 Å from the guest) lies off the sites, 2.0 Å from an atom of N.", "guest's nearest atoms' distances, Å": {"N": [2.15, 2.23], "Ta": [2.33, 2.36, 2.43, 2.76, 2.76]}, "guest's Bader charge, e": -0.63, "guest's Bader volume, Å³": 17.6, "guest's moment, μB": 0.0, "relaxation volume, Å³": 21.4, "atoms around the guest (x y z from it, Å)": "N -0.79 0.85 1.80; N 0.54 -0.13 -2.16; Ta -2.21 -0.13 0.74; Ta 1.31 1.76 -0.87; Ta 1.27 -1.88 -0.86; Ta 1.16 1.44 2.04; Ta -1.54 -0.12 -2.29; Ta 1.13 -1.67 2.06; N 0.14 2.82 0.61; N 0.10 -2.94 0.65; N 2.77 1.77 0.64; N -2.73 1.85 0.58; Ta -1.48 2.91 -0.84; N 2.74 -1.95 0.63; N -2.68 -2.07 0.63", "strain energy of the fixed cell, eV": 0.15}}}, "compared": {"Ta-rich": {"lowest of these sites": {"r²SCAN": "Ta site", "PBEsol": "Ta site", "RPBE": "Ta site", "optB86b-vdW": "Ta site"}, "each route's highest saddle over the guest on its lowest site, eV": {"as an interstitial": {"r²SCAN": 8.56, "PBEsol": 8.35, "RPBE": 8.07, "optB86b-vdW": 8.24}, "by Ta vacancies": {"r²SCAN": 6.09, "PBEsol": 6.22, "RPBE": 5.33, "optB86b-vdW": 6.05}}, "lowest of these routes": {"r²SCAN": "by Ta vacancies", "PBEsol": "by Ta vacancies", "RPBE": "by Ta vacancies", "optB86b-vdW": "by Ta vacancies"}}, "N-rich": {"lowest of these sites": {"r²SCAN": "Ta site", "PBEsol": "Ta site", "RPBE": "Ta site", "optB86b-vdW": "Ta site"}, "each route's highest saddle over the guest on its lowest site, or in a pair with a vacancy where that lies lower, eV": {"as an interstitial": {"r²SCAN": 11.93, "PBEsol": 11.45, "RPBE": 10.51, "optB86b-vdW": 11.45}, "by Ta vacancies": {"r²SCAN": 4.06, "PBEsol": 3.95, "RPBE": 3.83, "optB86b-vdW": 3.89}}, "such a pair's depth under the lowest site, with its vacancy paid for and with no clusters, eV": {"on Ta sites": {"r²SCAN": 0.67, "PBEsol": 0.42, "RPBE": 0.47, "optB86b-vdW": 0.53}}, "lowest of these routes": {"r²SCAN": "by Ta vacancies", "PBEsol": "by Ta vacancies", "RPBE": "by Ta vacancies", "optB86b-vdW": "by Ta vacancies"}}}, "notes_on_the_results": {"doubts": ["The route as an interstitial has doubts, which its own record lists.", "The route by Ta vacancies has doubts, which its own record lists."]}, "run_times": ["r²SCAN relaxation of the perfect supercell, in our DFT code (270 atoms): 568 s on 16 vCPUs (AMD EPYC).", "r²SCAN single points at the full cutoff, on the fine mesh with a search for lower electronic states, and on the coarse mesh, in our DFT code (270 atoms): 63 s on one H200.", "single points in PBEsol, RPBE, optB86b-vdW, in our DFT code (270 atoms): 1,193 s on 8 vCPUs (AMD EPYC).", "relaxations of a reference crystal or molecule in each functional, in our DFT code, 8 runs (1 to 6 atoms): 5 to 84 s each on 8 vCPUs (AMD EPYC, Intel Xeon).", "a search for single sites' forms with the learned potential PET-OMat-S 1.0, which only proposes structures (270 atoms): 414 s on 4 vCPUs (AMD EPYC).", "r²SCAN relaxations of one site, in our DFT code (270 atoms): 1,979 s on 16 vCPUs (Intel Xeon 6975P-C).", "r²SCAN single points at the full cutoff, on the fine mesh with a search for lower electronic states, and on the coarse mesh, in our DFT code, 6 runs (270 to 271 atoms): 76 to 197 s each on one H100.", "single points in PBEsol, RPBE, optB86b-vdW, in our DFT code, 2 runs (270 to 271 atoms): 21 to 119 s each on one H100.", "a search for forms and paths with the learned potential PET-OMat-S 1.0, which only proposes structures (271 atoms): 5,865 s on 8 vCPUs (AMD EPYC).", "a stretch of the search for the lowest path, which is many r²SCAN relaxations and elastic bands, in our DFT code, 2 runs (271 atoms): 1,090 to 2,747 s each on one H100."]}